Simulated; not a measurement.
{"formula": "Ti3Si0.25As0.75", "space_group": "P4_2/n", "property": "random alloy", "of": {"alloy": "Ti3Si1-xAsx", "x": 0.75}, "method": {"name": "r²SCAN on a special quasirandom cell of 64 atoms, at 0 K and without the entropy of mixing", "program": "The DFT code, and icet 4.0 for the arrangement", "known_error": "We have no test on such alloys, and in our tests on eight alloys of two metals, the mixing energy missed the measured or fitted one by 17 meV per atom on average, and by 48 in Cu–Au."}, "notes": ["In our tests on metals, r²SCAN made strong magnets' moments 14% too large on average, and gave moments to many that have no magnetic order, which can also shift a mixing energy.", "The cell holds only 4 Si atoms, so it is a rough stand-in for a random alloy.", "The distances are means over each shared site's 9 nearest atoms."], "values": {"mixing_energy_meV_per_atom": -3.1, "interaction_parameter_eV_per_shared_site": -0.066, "formation_energy_eV_per_atom": -0.689, "net_spin_moment_μB_per_atom": 0.0, "mean_sizes_of_spin_moments_in_atomic_spheres_μB": {"Ti": 0.22}, "density_g_per_cm3": 5.24, "volume_Å3_per_atom": 16.38, "volume_above_vegards_law_percent": -0.1, "mean_nearest_neighbour_distances_Å": {"Ti–Si": 2.6, "Ti–As": 2.62}}, "structure": {"origin_choice": 2, "cell": {"a": 10.136, "c": 5.1}, "sites": [["Ti", "8g", 0.0342, 0.5685, 0.2457], ["Ti", "8g", 0.107, 0.2214, 0.0343], ["Ti", "8g", 0.1441, 0.6678, 0.7144], [{"Si": 0.25, "As": 0.75}, "8g", 0.0449, 0.2079, 0.5373]], "relaxed_in": "r²SCAN", "starting_structure": "one between the relaxed Ti3Si and Ti3As, both begun in the structure of Ti3Si, which is a calculated one from the Materials Project"}, "ground_state": {"method": "r²SCAN", "program": "dft", "energy_above_hull_meV_per_atom": 0}, "notes_on_the_results": {"notes": ["The mixing energy takes the end members on the cell's own k-points, and would be −3.1 meV per atom with them on their usual meshes. In our tests on small cells of metals, the k-points left errors of up to 4 meV per atom in the mixing energy.", "The cell's spins were started in the antiferromagnetic order that was found for Ti3As. No other start was tried, so a lower state may exist, and a real alloy's spins may be disordered. The mixing energy is taken from each end member's own lowest state, which for Ti3Si is antiferromagnetic.", "Ti3As has no spin on some or all of the sites of Ti, whose spins were started in both directions, which needn't be their own order.", "The structure is the supercell's average, in Ti3Si's symmetry, and the atoms lie up to 0.04 Å from its sites. A learned potential took the relaxation's first steps, and DFT finished it.", "The formation energy is relative to ω-Ti (lower in r²SCAN than its usual form), black As (not its usual form) and diamond Si."]}, "run_times": {"this_property": ["The learned potential PET-MAD, first guess at the structure, which DFT may not use, 2 runs (32 atoms): 13 to 19 s each on 4 vCPUs (AMD EPYC).", "r²SCAN single point, 29 runs (32 atoms): from 26 s (72 k-points, light settings) to 9.3 min (72 k-points, spin-polarised, light settings) on 4 vCPUs, summing to 1.9 h.", "r²SCAN single point, 8 runs: from 6 s (32 atoms, 64 k-points, light settings) to 2.0 min (32 atoms, 72 k-points, spin-polarised, light settings) on 16 vCPUs, summing to 5.4 min.", "r²SCAN single point, 4 runs (spin-polarised): from 4 s (64 atoms, 32 k-points, light settings) to 5 s (32 atoms, 180 k-points) on one H100 GPU, summing to 17 s.", "r²SCAN relaxation (32 atoms, 72 k-points, 5 steps): 21 s on 16 vCPUs (Intel Xeon).", "r²SCAN relaxation, 3 runs (32 atoms, 72 k-points, spin-polarised, 6 steps): 6 s each on one H100 GPU, summing to 18 s.", "r²SCAN single point, 26 runs (32 atoms, 72 k-points, spin-polarised, light settings): 2.6 to 70 min each on 4 vCPUs, summing to 11 h.", "r²SCAN single point, 4 runs (32 atoms, 72 k-points, spin-polarised, light settings): 54 s to 13 min each on 16 vCPUs, summing to 27 min.", "r²SCAN single point, 9 runs (32 atoms, 72 k-points, spin-polarised, light settings): 5.4 to 6.4 min each on 32 vCPUs (AMD EPYC), summing to 54 min.", "r²SCAN single point, 8 runs (32 atoms, 72 k-points, spin-polarised, light settings): 13 s to 2.9 min each on one H100 GPU, summing to 15 min.", "r²SCAN single point, with its SCF unconverged, 12 runs (32 atoms, 72 k-points, spin-polarised, light settings): 28 min to 1.9 h each on 4 vCPUs, summing to 14 h.", "r²SCAN single point, with its SCF unconverged (32 atoms, 72 k-points, spin-polarised, light settings): 8.2 min on 16 vCPUs (AMD EPYC).", "r²SCAN single point with band energies (32 atoms, 180 k-points, bands at 83 k-points, spin-polarised): 2.4 min on 16 vCPUs (AMD EPYC).", "r²SCAN single point, 22 runs: from 12 s (32 atoms, 64 k-points, light settings) to 26 min (64 atoms, 120 k-points, spin-polarised) on 16 vCPUs (Intel Xeon), summing to 56 min.", "r²SCAN relaxation, 4 runs: from 38 s (32 atoms, 72 k-points, 5 steps) to 18 min (64 atoms, 48 k-points, spin-polarised, 4 steps) on 16 vCPUs (Intel Xeon), summing to 23 min.", "r²SCAN single point with band energies (32 atoms, 180 k-points, bands at 153 k-points, spin-polarised): 5.5 min on 16 vCPUs (Intel Xeon).", "The learned potential PET-OMat, relaxations of the shaken end members, with the choice of their supercell (64 atoms): 32 s on 4 vCPUs (AMD EPYC).", "icet and the learned potential PET-OMat, search for a special quasirandom structure, and its relaxation to start DFT from (64 atoms): 38 s on 4 vCPUs (AMD EPYC).", "Together these used 171 vCPU-hours and 15 min of an H100.", "Its runs, timed or not, include those on its pure end members."]}}